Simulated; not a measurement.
{"formula": "Na2BaS2", "space_group": "P-3m1", "property": "Bader charges", "method": {"name": "r²SCAN+rVV10, with Bader's analysis of the density", "program": "our DFT code", "known_error": "In our tests on over 100 crystals, our DFT code's and VASP's mean charges of an element differed by 0.01 e in the median, and by about 0.3 e at most, in perchlorates, where our DFT code's match a calculation with all the electrons."}, "notes": ["A Bader charge is not an oxidation state: in a salt it's usually smaller, and in an alloy it also counts how the atoms share the space.", "Our own script averages the atoms' charges, and gives any maximum of the density on a bond between two like atoms of a non-metal or metalloid to those atoms.", "The remaining notes are on the crystal's structure and ground state.", "The gap in r²SCAN+rVV10 is typically 20 to 30% too narrow, by our tests."], "structure": {"cell": {"a": 4.553, "c": 7.428}, "sites": [["Na", "2d", "1/3", "2/3", 0.3759], ["Ba", "1a", 0, 0, 0], ["S", "2d", "1/3", "2/3", 0.7551]], "relaxed_in": "r²SCAN+rVV10", "starting_structure": "a calculated one from the Open Quantum Materials Database"}, "values": {"mean_charges_e": {"Na": 0.83, "Ba": 1.45, "S": -1.55}, "mean_basin_volumes_Å3": {"Na": 10.2, "Ba": 27.7, "S": 42.5}}, "ground_state": {"method": "r²SCAN+rVV10", "program": "our DFT code", "energy_above_hull_meV_per_atom": 6, "magnetic_order": "none"}, "run_times": {"this_property": ["Our DFT code, r²SCAN+rVV10 single point with Bader charges (5 atoms, 320 k-points): 9 s on 4 vCPUs (AMD EPYC)."]}}